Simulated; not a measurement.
{"formula": "CdZnS2", "space_group": "Pmc2_1", "property": "vacancy", "of": {"defect": "Zn vacancy", "charge": 0}, "method": {"name": "r²SCAN supercell, relaxed in a fixed cell", "program": "dft", "known_error": "In 25 pure metals the vacancy's energy was 0.3 eV from the measured one on average and up to 1.1 eV off, and five vacancies other than O's in compounds with a gap were 0.2 to 1.1 eV too low; no alloy or metallic compound was checked, and of magnetic compounds only two oxides, whose O vacancies were 0.3 and 0.9 eV too high."}, "notes": ["It is in a supercell of 64 atoms that repeats every 12.4 Å.", "In the compound the chemical potential of Zn is at most its element's, and wherever it is lower, the vacancy costs less by as much.", "Only the neutral defect was calculated, though in a crystal with a gap a charged one may cost less.", "The remaining notes are on the crystal's structure and ground state.", "The gap in r²SCAN is typically 20 to 30% too narrow, by our tests."], "caution": "Some of these results are doubtful; see the notes after them.", "values": {"formation_energy_with_its_atom_put_in_its_element_eV": 4.44, "element_as": "hcp Zn (space group P6_3/mmc)", "change_of_net_moment_muB": 0.0}, "structure": {"cell": {"a": 3.951, "b": 6.937, "c": 6.516}, "sites": [["Cd", "2a", 0, 0.1718, 0], ["Zn", "2b", 0.5, 0.338, 0.4961], ["S", "2a", 0, 0.1803, 0.3903], ["S", "2b", 0.5, 0.3533, 0.8548]], "relaxed_in": "r²SCAN", "starting_structure": "a calculated one from the Alexandria database"}, "ground_state": {"method": "r²SCAN", "program": "dft", "energy_above_hull_meV_per_atom": 13, "magnetic_order": "none"}, "notes_on_the_results": {"notes": ["With no atom moved, it would take 4.89 eV in a run without spin, and perhaps far less with spin.", "Relaxing moves the nearest atoms: 4 S by between 0.91 Å inwards and 0.08 Å outwards. That counts only the distance from the site, and the whole move is up to 1.37 Å. The distances that shorten by 0.4 Å or more, to under 3.6 Å, are 1 S–S from 3.84 to 2.11 Å, 2 Cd–Zn from 3.96 to 3.56 Å, 1 Zn–Zn from 3.96 to 3.50 Å and 2 S–Zn from 4.18 to 3.38 Å. One further Zn atom moves by 0.7 Å.", "The crystal's gap in r²SCAN is 2.01 eV, and the vacancy leaves no level deep in it, and no free electrons or holes.", "A learned potential (PET-OMat) gave DFT its first guess, and found no other low minimum by pushing the atoms around this vacancy. Four further starting structures for DFT had a new bond between two of the vacancy's anions. One of those gave the lowest form. Also relaxed: the same site from a starting structure with bonded anions, 0.11 eV higher (its largest move is S's 0.94 Å and its shortest new contact is S–S at 2.11 Å); the same site from its first guess, 0.22 eV higher (its largest move is S's 0.11 Å); the same site from a starting structure with bonded anions, 0.23 eV higher (its largest move is S's 0.93 Å and its shortest new contact is S–S at 2.13 Å); the same site from a starting structure with bonded anions, 0.47 eV higher."]}, "run_times": {"this_property": ["The learned potential PET-OMat, relaxations of a supercell with a vacancy (63 atoms, 1 defect position): 58 s on 16 vCPUs (AMD EPYC).", "r²SCAN relaxation in a fixed cell, 7 runs (4 k-points): from 23 s (63 atoms, 4 steps) to 59 s (63 atoms, spin-polarised, 4 steps) on 16 vCPUs (AMD EPYC), summing to 3.9 min.", "r²SCAN single point, 13 runs (63 atoms): from 22 s to 35 s (both of those: 4 k-points, spin-polarised) on 16 vCPUs (AMD EPYC), summing to 6.4 min.", "r²SCAN single point, 3 runs: from 6 s (8 atoms, 32 k-points) to 52 s (63 atoms, 4 k-points) on 4 vCPUs (AMD EPYC), summing to 70 s.", "Together these used 3.1 vCPU-hours.", "Its runs, timed or not, include those on the perfect crystal, but not any shared ones behind its element's energy."]}}